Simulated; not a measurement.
{"formula": "Ba3CdPu2O9", "space_group": "P-3m1", "property": "relaxed structure and formation energy", "method": {"name": "r²SCAN", "program": "dft", "known_error": "On compounds of Pa to Cm in our tests, with or without rVV10, it missed over 50 measured formation enthalpies by 0.07 to 0.08 eV per atom and 147 volumes by 2.2% on average. Its competing phases and elements may have used any of our builds."}, "notes": ["A learned potential took the relaxation's first steps, and DFT finished it. No distortion of lower symmetry was looked for, except any that an order of spins or orbitals brings, so the crystal may be unstable against one.", "The values with spin–orbit coupling rest on a further run, with no atom moved and the spins started along c. All the others leave it out. With Pa to Cm we haven't tested the coupling's effect on the formation energy against measurement, and it can differ much between functionals and between programs.", "In our tests the cohesive energies of Th to Cm missed by up to 1 eV per atom.", "The density takes Pu's mass number as 244.", "A label such as Ba1 counts that element's sites, in the structure's order.", "The formation energy is relative to bcc Ba, hcp Cd, distorted δ-Pu (not its usual form, antiferromagnetic in r²SCAN, unlike the real metal) and O₂ molecules.", "Our list of phases has no other structure of this formula, so none was compared.", "A partly filled 5f shell has several states in r²SCAN, and a calculation can end in one that is up to 0.1 eV per atom above the lowest, with another gap and another ranking of the magnetic orders.", "The moments on plutonium are the spins alone, without the orbital moment, which opposes the spin and is usually as large or larger. The real moments on plutonium, and their order, may be quite different, or they may vanish.", "Plutonium has no stable isotope, so this crystal is radioactive.", "r²SCAN can choose the wrong magnetic order, or give one to a crystal that really has none."], "values": {"formation_energy_eV_per_atom": -2.903, "energy_above_hull_meV_per_atom": 12, "cohesive_energy_eV_per_atom": 5.52, "band_gap_eV": 1.1, "gap_is_direct": false, "least_direct_gap_eV": 1.12, "density_g_per_cm3": 7.88, "volume_Å3_per_atom": 16.25, "magnetic_order": "antiferromagnetic", "kind_of_order_is_decided_in_this_method": true, "net_moment_μB_per_formula_unit": 0.0, "formation_energy_with_spin_orbit_eV_per_atom": -2.953, "band_gap_with_spin_orbit_eV": 1.05, "dimensions_of_bonding": 3, "is_polar": false, "nearest_neighbours_Å": {"Pu–O": 2.07, "Cd–O": 2.26, "Ba–O": 2.98}, "neighbours": {"Ba1": "12 O at 3.06 Å [BaO₁₂ cuboctahedron]", "Ba2": "12 O (3 at 2.98, 6 at 3.06 and 3 at 3.16 Å) [BaO₁₂ cuboctahedron]", "Cd": "6 O at 2.26 Å [CdO₆ octahedron]", "Pu": "6 O (3 at 2.07 and 3 at 2.17 Å) [PuO₆ octahedron]", "O1": "2 Pu at 2.17 Å (180° apart) and 4 Ba (2 at 3.06 and 2 at 3.16 Å)", "O2": "1 Pu at 2.07 Å, 1 Cd at 2.26 Å and 4 Ba (1 at 2.98 and 3 at 3.06 Å)"}, "shortest_distances_of_other_pairs_Å": {"Ba–Pu": 3.63, "Ba–Cd": 3.71}, "lowest_mixture_of_other_formulas": [{"formula": "Ba2CdPuO6", "space_group": "P2_1/c", "share_of_atoms": 0.667, "formation_energy_eV_per_atom": -2.703, "structure_is_from": "Alexandria"}, {"formula": "BaPuO3", "space_group": "Pnma", "share_of_atoms": 0.333, "formation_energy_eV_per_atom": -3.34, "structure_is_from": "the Materials Project"}], "energy_above_that_mixture_meV_per_atom": 12}, "structure": {"cell": {"a": 6.117, "c": 7.524}, "sites": [["Ba", "1a", 0, 0, 0], ["Ba", "2d", "1/3", "2/3", 0.3488], ["Cd", "1b", 0, 0, 0.5], ["Pu", "2d", "1/3", "2/3", 0.8317], ["O", "3e", 0.5, 0, 0], ["O", "6i", 0.1733, 0.8267, 0.6742]], "relaxed_in": "r²SCAN", "before_relaxation": {"source": "a calculated one from the Alexandria database", "space_group": "P-3m1", "cell": {"a": 6.16, "c": 7.595}, "sites": [["Ba", "1a", 0, 0, 0], ["Ba", "2d", "1/3", "2/3", 0.3528], ["Cd", "1b", 0, 0, 0.5], ["Pu", "2d", "1/3", "2/3", 0.8354], ["O", "3e", 0.5, 0, 0], ["O", "6i", 0.1744, 0.8256, 0.676]]}}, "notes_on_the_results": {"notes": ["The hull is built from a list of measured and predicted phases of these elements, in the same method. Most of those were relaxed by a learned potential and then loosely by DFT, which in a few left the potential's cell as it was. Where a further search of such a phase's structure and magnetic order ended lower and lowers the hull, that result counts.", "Through its 12 O, Ba1 shares faces with 6 Ba, 2 Cd and 6 Pu, and corners with 12 Ba. Through its 12 O, Ba2 shares faces with 6 Ba, 3 Cd and 5 Pu, and corners with 12 Ba. Through its 6 O, Cd shares faces with 8 Ba, and corners with 6 Pu. Through its 6 O, Pu shares faces with 8 Ba, and corners with 3 Cd and 3 Pu (Pu–O–Pu 180°).", "The band gap is indirect, from M to H. The least direct gap lies at M. r²SCAN puts the filled 5f levels of plutonium too high and the empty ones too low, so the real gap may be much wider than r²SCAN's, as it was by 1.5 to 2 eV in our tests of three dioxides."]}, "run_times": {"relaxation_and_ground_state": ["The learned potential PET-OMat, first guess at the structure, which DFT may not use (15 atoms): 9 s on 4 vCPUs (Intel Xeon).", "r²SCAN single point, 7 runs (15 atoms): from 6 s (100 k-points, light settings) to 64 s (144 k-points, spin-polarised, light settings) on 4 vCPUs, summing to 3.4 min.", "r²SCAN single point, 14 runs (spin-polarised): from 15 s (15 atoms, 36 k-points) to 5.1 min (30 atoms, 72 k-points, light settings) on 16 vCPUs, summing to 20 min.", "r²SCAN relaxation (15 atoms, 100 k-points, spin-polarised, 8 steps): 65 s on 16 vCPUs (Intel Xeon).", "r²SCAN single point with band energies, 2 runs (15 atoms, 144 k-points, spin-polarised): 38 s (bands at 15 k-points) and 54 s (bands at 39 k-points) on 16 vCPUs (Intel Xeon).", "r²SCAN single point with band energies (15 atoms, 36 k-points, bands at 11 k-points, spin-polarised): 50 s on 4 vCPUs (Intel Xeon).", "r²SCAN+SOC single point with band energies (15 atoms, 36 k-points, bands at 11 k-points): 78 s on 16 vCPUs (Intel Xeon).", "Together these used 6.7 vCPU-hours."]}}